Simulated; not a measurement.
{"formula": "Y2Ni2Sb", "space_group": "P4/mbm", "property": "orbital make-up of the electronic states", "method": {"name": "r²SCAN, with Löwdin's projections of the states", "program": "our DFT code", "known_error": "In our tests on 61 crystals, our DFT code and VASP agreed within 0.05 eV on a centre and 1 point on a share nine times in ten, but another choice of orbitals often changes a share by 10 to 60% of itself, and typically moves a centre by 0.1 eV, or by 0.3 for an early metal's d and 0.7 for a metal's p."}, "notes": ["Our DFT code projects the states on free atoms' orbitals, made orthogonal by Löwdin's method, and our own script averages over energy, so counts and shares are approximate.", "A shell's centre is the mean energy of the middle 80% of its filled states, over all its element's atoms, and its marks are the means around their 10% and 90% points. Its count includes its share of the bonds, so a formally empty shell has one too.", "Energies are from the Fermi level, and states are counted down to −12 eV, or −17 for Y 4d, Sb 5s and Sb 5p. A shell may have gaps between its marks, so its centre is a mean and needn't be a level. Weight in a distant band can pull a mark far out, and the centre too.", "Densities of states are of both spins, and are converged to about 5%, except beside narrow peaks and in dips. Those at the Fermi level are averaged over about 0.1 eV, so beside a steep edge they take in its tail.", "The rest of the states lies in shells that aren't named, such as most elements' outer s, or in no orbital, as between the atoms. Most metals' empty p shells aren't projected on, so their neighbours' counts and shares take in part of that weight.", "The d shell of Y is wide enough to take in part of the neighbours' states, so its weight in the filled states and at the Fermi level can be too high.", "These states are calculated without spin–orbit coupling, which would split Sb 5p."], "structure": {"cell": {"a": 7.082, "c": 3.952}, "sites": [["Y", "4g", 0.1769, 0.6769, 0], ["Ni", "4h", 0.3806, 0.8806, 0.5], ["Sb", "2b", 0, 0, 0.5]], "relaxed_in": "r²SCAN", "starting_structure": "a calculated one from the Alexandria database"}, "values": {"filled_shells": {"Y 4d": {"electrons_per_atom": 2.2, "centre_eV": -2.45, "lower_mark_eV": -5.8, "upper_mark_eV": -0.5}, "Ni 3d": {"electrons_per_atom": 8.9, "centre_eV": -1.75, "lower_mark_eV": -2.7, "upper_mark_eV": -0.7}, "Sb 5s": {"electrons_per_atom": 1.5, "centre_eV": -10.07, "lower_mark_eV": -10.5, "upper_mark_eV": -6.8}, "Sb 5p": {"electrons_per_atom": 3.8, "centre_eV": -3.42, "lower_mark_eV": -5.1, "upper_mark_eV": -0.7}}, "states_at_the_fermi_level_per_eV_per_atom": 0.61, "mean_states_per_eV_per_atom_in_ranges_from_the_fermi_level": {"−1.5 to 0 eV": 1.29, "−0.3 to 0 eV": 0.51, "0 to 0.3 eV": 0.82, "0 to 1.5 eV": 0.61}, "shares_at_the_fermi_level_percent": {"Y 4d": 44, "Ni 3d": 29, "Sb 5p": 8, "the rest": 19}, "states_at_the_fermi_level_per_eV_per_atom_of_its_element": {"Y 4d": 0.68, "Ni 3d": 0.44, "Sb 5s": 0.014, "Sb 5p": 0.24}}, "ground_state": {"method": "r²SCAN", "program": "our DFT code", "energy_above_hull_meV_per_atom": 141, "magnetic_order": "none"}, "notes_on_the_results": {"notes": ["Within 1.5 eV of the Fermi level the density of states, per eV and atom and averaged over about 0.1 eV, is highest (2.48) at −1.35 eV. It stays above half of that from −2.83 to −0.83 eV, which reaches beyond those 1.5 eV. Within 1.5 eV of the Fermi level it is lowest (0.32) at +0.85 eV."]}, "run_times": {"this_property": ["Our DFT code, r²SCAN single point with density of states (10 atoms, 225 k-points, 1,700-point k-mesh for the density of states): 21 s on 16 vCPUs (AMD EPYC)."]}}